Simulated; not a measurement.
{"formula": "CoV2S4", "space_group": "C2/m", "property": "surface energy and work function", "of": {"face": "(2 0 -1)", "termination": "S, with VS at 0.38 Å beneath it as cut"}, "method": {"name": "r²SCAN on a slab", "program": "dft", "known_error": "In our r²SCAN tests on four faces of Fe and Ni, work functions were 0.25 to 1.0 eV too low, and Fe's mean surface energy matched measurement; other magnets' are untested."}, "notes": ["The slab was started in the crystal's magnetic order, and no other was tried at the face.", "The surface stress is rough: in our test on one face of a metal, it went from 0.8 to 1.9 N/m with the mesh and the thickness.", "The moments are sizes, for each element's outermost atoms, however deep those lie. Each is within a sphere whose radius is about 0.4 of its atom's shortest bond, so a change in that bond at the face changes the value by that alone.", "The cut breaks 9.1 V–S (2.47 Å) bonds per nm², for the two new faces together.", "The slab is bare and stoichiometric. A learned potential (PET-OMat) chose its cut and starting positions, from which r²SCAN relaxed it. A reconstruction may have been missed, and no other thickness was tried.", "The remaining notes are on the crystal's structure and ground state.", "r²SCAN can give a metal moments that are too large, or that the real one lacks, and can choose the wrong order."], "caution": "The crystal's structure or ground state is in some doubt; see the notes after the results.", "structure": {"cell": {"a": 12.455, "b": 3.465, "c": 5.883, "beta": 116.81}, "sites": [["Co", "2a", 0, 0, 0], ["V", "4i", 0.2589, 0, 0.2915], ["S", "4i", 0.117, 0, 0.4502], ["S", "4i", 0.3641, 0, 0.0228]], "relaxed_in": "r²SCAN", "starting_structure": "a calculated one from the Materials Project", "slab": {"atoms": 21, "thickness_A": 15.4, "surface_cell": {"a": 3.47, "b": 6.58, "gamma": 74.7}}}, "values": {"surface_energy_J_per_m2": 0.5, "work_function_eV": 5.25, "tensile_surface_stress_averaged_over_directions_N_per_m": 1.0, "outer_atoms_move_out_from_slab_middle_A": {"S": 0.07}, "moment_within_spheres_of_topmost_atoms_μB": {"V": 1.33, "Co": 2.23}, "their_moment_within_spheres_in_the_crystal_μB": {"V": 1.56, "Co": 2.25}}, "ground_state": {"method": "r²SCAN", "program": "dft", "energy_above_hull_meV_per_atom": 30, "magnetic_order": "ferrimagnetic"}, "notes_on_the_results": {"notes": ["The remaining notes are on the crystal's structure and ground state.", "The ground state's bands, in r²SCAN, touch or overlap only slightly, and that functional can close a real gap."]}, "run_times": {"this_property": ["The learned potential PET-OMat, first guess at the structure, which DFT may not use (7 atoms): 9 s on 4 vCPUs (AMD EPYC).", "The learned potential PET-OMat, screening and relaxations of candidate slabs, 3 runs (at most 96 atoms): from 36 s (1 face) to 2.2 min (15 faces) on 16 vCPUs, summing to 3.6 min.", "r²SCAN relaxation in a fixed cell, 4 runs (spin-polarised, cell with vacuum): from 42 s (21 atoms, 66 k-points, 6 steps) to 73 s (28 atoms, 42 k-points, 7 steps) on 16 vCPUs, summing to 4.2 min.", "r²SCAN single point, 8 runs (spin-polarised): from 53 s (21 atoms, 144 k-points, cell with vacuum) to 2.5 min (28 atoms, 90 k-points, cell with vacuum) on 16 vCPUs, summing to 13 min.", "Together these used 5.6 vCPU-hours.", "These runs were for 4 cuts of its faces together."]}}